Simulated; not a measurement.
{"formula": "Na2AcPuSe4", "space_group": "P2/m", "property": "relaxed structure and formation energy", "method": {"name": "r²SCAN+rVV10", "program": "dft", "known_error": "On compounds of Pa to Cm in our tests, with or without rVV10, it missed over 50 measured formation enthalpies by 0.07 to 0.08 eV per atom and 147 volumes by 2.2% on average."}, "notes": ["A learned potential took the relaxation's first steps, and DFT finished it. No distortion of lower symmetry was looked for, except any that an order of spins or orbitals brings, so the crystal may be unstable against one.", "The values with spin–orbit coupling rest on a further run, with no atom moved and the spins started along c. All the others leave it out. With Pa to Cm we haven't tested the coupling's effect on the formation energy against measurement, and it can differ much between functionals and between programs.", "The hull is built from a list of measured and predicted phases of these elements, in the same method. Most of those were relaxed by a learned potential and then loosely by DFT, which in a few left the potential's cell as it was.", "In our tests the cohesive energies of Th to Cm missed by up to 1 eV per atom.", "The density takes Pu's mass number as 244.", "A label such as Na1 counts that element's sites, in the structure's order.", "The formation energy is relative to bcc Na, fcc Ac, distorted δ-Pu (not its usual form, antiferromagnetic in r²SCAN+rVV10, unlike the real metal) and trigonal Se.", "Our list of phases has no other structure of this formula, so none was compared.", "A partly filled 5f shell has several states in r²SCAN, and a calculation can end in one that is up to 0.1 eV per atom above the lowest, with another gap and another ranking of the magnetic orders.", "The moments on plutonium are the spins alone, without the orbital moment, which opposes the spin and is usually as large or larger. The real moments on plutonium, and their order, may be quite different, or they may vanish. With five 5f electrons plutonium's real moment is about 1 μB at most, and with six it is zero, so a larger spin here doesn't mean a larger real moment.", "Actinium and plutonium have no stable isotopes, so this crystal is radioactive.", "r²SCAN+rVV10 can choose the wrong magnetic order, or give one to a crystal that really has none."], "caution": "Some of these results are doubtful; see the notes after them.", "values": {"formation_energy_eV_per_atom": -1.87, "energy_above_hull_meV_per_atom": 11, "cohesive_energy_eV_per_atom": 4.45, "band_gap_eV": 0.79, "gap_is_direct": false, "least_direct_gap_eV": 0.87, "density_g_per_cm3": 6.12, "volume_Å3_per_atom": 28.23, "magnetic_order": "ferromagnetic", "kind_of_order_is_decided_in_this_method": false, "net_moment_μB_per_formula_unit": 5.0, "formation_energy_with_spin_orbit_eV_per_atom": -1.858, "band_gap_with_spin_orbit_eV": 0.7, "dimensions_of_bonding": 3, "is_polar": false, "nearest_neighbours_Å": {"Pu–Se": 2.96, "Na–Se": 3.02, "Ac–Se": 3.07}, "neighbours": {"Na1": "6 Se (4 at 3.13 and 2 at 3.14 Å) [NaSe₆ octahedron]", "Na2": "6 Se at 3.02 Å [NaSe₆ octahedron]", "Ac": "6 Se (4 at 3.07 and 2 at 3.08 Å) [AcSe₆ octahedron, angles 85 to 95°]", "Pu": "6 Se at 2.96 Å [PuSe₆ octahedron, angles 85 to 95°]", "Se1": "1 Pu at 2.96 Å, 3 Na (2 at 3.02 and 1 at 3.14 Å) and 2 Ac at 3.07 Å", "Se2": "2 Pu at 2.96 Å, 3 Na (1 at 3.02 and 2 at 3.13 Å) and 1 Ac at 3.08 Å"}, "lowest_mixture_of_other_formulas": [{"formula": "NaAcSe2", "space_group": "R-3m", "share_of_atoms": 0.5, "formation_energy_eV_per_atom": -2.0, "structure_is_by_analogy": true}, {"formula": "NaPuSe2", "space_group": "R-3m", "share_of_atoms": 0.5, "formation_energy_eV_per_atom": -1.763, "structure_is_by_analogy": true}], "energy_above_that_mixture_meV_per_atom": 11}, "structure": {"cell": {"a": 7.297, "b": 4.355, "c": 7.572, "beta": 110.19}, "sites": [["Na", "1a", 0, 0, 0], ["Na", "1f", 0, 0.5, 0.5], ["Ac", "1e", 0.5, 0.5, 0], ["Pu", "1g", 0.5, 0, 0.5], ["Se", "2m", 0.2533, 0, 0.739], ["Se", "2n", 0.2616, 0.5, 0.2661]], "relaxed_in": "r²SCAN+rVV10", "before_relaxation": {"source": "a calculated one from the Alexandria database", "space_group": "P2/m", "cell": {"a": 7.429, "b": 4.376, "c": 7.595, "beta": 110.08}, "sites": [["Na", "1a", 0, 0, 0], ["Na", "1f", 0, 0.5, 0.5], ["Ac", "1e", 0.5, 0.5, 0], ["Pu", "1g", 0.5, 0, 0.5], ["Se", "2m", 0.2572, 0, 0.7391], ["Se", "2n", 0.2683, 0.5, 0.2699]]}}, "notes_on_the_results": {"notes": ["Another state ties with parallel spins, which are shown by convention.", "Through its 6 Se, Na1 shares edges with 6 Na, 4 Ac and 2 Pu, and corners with 6 Pu. Through its 6 Se, Na2 shares edges with 6 Na, 2 Ac and 4 Pu, and corners with 6 Ac. Through its 6 Se, Ac shares edges with 6 Na, 2 Ac and 4 Pu, and corners with 6 Na. Through its 6 Se, Pu shares edges with 6 Na, 4 Ac and 2 Pu, and corners with 6 Na.", "The magnetic order is undecided, since the lowest states are too close to rank with confidence.", "The gap depends on the order: in r²SCAN+rVV10 and on the same k-points, another state, with opposed spins and no net moment, has a gap that is 0.13 eV wider.", "The band gap is indirect, from Γ to the zone-boundary point k = (0, 0.5, 0). Both edges of the gap belong to the majority spin. The least direct gap within one spin lies at a point near k = (0, 0.5, 0.27). r²SCAN puts the filled 5f levels of plutonium too high and the empty ones too low, so the real gap may be much wider than r²SCAN's. Here k is in the reciprocal axes of the conventional cell."]}, "run_times": {"relaxation_and_ground_state": ["The learned potential PET-OMat, first guess at the structure, which DFT may not use (8 atoms): 6 s on 4 vCPUs (AMD EPYC).", "r²SCAN+rVV10 single point, 8 runs (8 atoms, spin-polarised): from 83 s (72 k-points, light settings) to 2.1 min (48 k-points) on 4 vCPUs (Intel Xeon), summing to 13 min.", "r²SCAN+rVV10 single point, 14 runs (spin-polarised): from 16 s (16 atoms, 24 k-points, light settings) to 2.7 min (32 atoms, 12 k-points, light settings) on 16 vCPUs, summing to 16 min.", "r²SCAN+rVV10 relaxation (8 atoms, 80 k-points, spin-polarised, 6 steps): 2.2 min on 16 vCPUs (Intel Xeon).", "r²SCAN+rVV10 single point with band energies, 2 runs (8 atoms, 168 k-points, spin-polarised): 55 s (bands at 32 k-points) and 2.0 min (bands at 182 k-points) on 16 vCPUs (Intel Xeon).", "r²SCAN+rVV10 single point with band energies (8 atoms, 54 k-points, bands at 19 k-points, spin-polarised): 2.3 min on 4 vCPUs (Intel Xeon).", "r²SCAN+rVV10+SOC single point with band energies (8 atoms, 54 k-points, bands at 19 k-points): 3.1 min on 16 vCPUs (Intel Xeon).", "Together these used 7.4 vCPU-hours."]}}